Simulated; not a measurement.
{"step": "AlH2* + NiCl2* → AlH2Cl* + NiCl*", "face": "Ni₂Al₃(10-11)", "about": "Part of a network of reactions for the thermal atomic layer deposition of Ni2Al3 on itself. The slab was cut from the crystal at rev-vdW-DF2's lattice (a = 4.023, c = 4.895 Å), and is 8.5 Å thick, with its lowest 56% of atoms held and Al outermost. In rev-vdW-DF2 it had the lowest surface energy of 27 endings of 9 low-index faces that aren't polar, each in its smallest cell, at chemical potentials midway between those of the film's equilibria with its two neighbouring solids. In rev-vdW-DF2's tests of this slab with Cl, CO and an adatom, a finer k-mesh than the energies' moved an energy of adsorption by up to 0.01 eV (0.9%), a wider cell (where the site was the same) by 0.01 eV (0.9%), and more held layers by 0.04 eV (2.9%), where the percentages are of those energies' mean size.", "method": "Plane-wave PAW DFT in our DFT code. rev-vdW-DF2 made the structures and vibrations, from starts that learned potentials proposed, and r²SCAN+rVV10, optB88-vdW and RPBE are single points on those structures. optB88-vdW is close kin to rev-vdW-DF2, so their agreement shows little, and RPBE has no dispersion, so it binds large fragments too weakly. A star marks what is adsorbed. Each fragment is alone in its cell on a clean face, where a film that grows is crowded and rough. Energies are electronic, with no zero-point energy unless they say so. The slab is Al60Ni30, with its lowest 50 atoms held, in a cell of 1.21 nm² by 25 Å, with a dipole correction. Its k-mesh is 2×2 shifted for structures and 3×3 for energies, which are extrapolated from a Gaussian smearing of 0.2 eV. Each energy had a search for lower electronic states. rev-vdW-DF2's also tested for a magnet, and the other methods have spin only where it found one. Wavenumbers are with the slab held still, so by the reduced mass the stretch of a bond to one of its atoms is too low, by up to about half where that atom is much the lighter. Reactants and products are each at their lowest found, and apart, from runs that aren't among those timed here. For a metal complex that any cycle doses, a whole silane, H2, O2, O3 and N2O, that is only among the forms in which it lands from the gas. Atoms count as bonded within 1.22 times the sum of their covalent radii plus 0.1 Å, and hollows of different stacking aren't told apart.", "search": "The learned potential PET-MAD began 18 scans and 40 guesses with the bonds half made, and refined the lowest, which it also tried at 24 other places. Another learned potential climbed from 32 copies of the lowest tops. DFT tried 3 of the lowest paths, and a lower one may exist. Moves between sites and conformers are taken to be faster than the step. One calculator jumped between all these structures, which is the likely cause of any warning on its trajectory's energy.", "known_errors": ["Against 15 barriers of small molecules on Ru, Rh, Ir and NiAl, derived from measurements (three are those of functionals that match molecular beams, one of them RPBE), the mean absolute error was 0.41 eV (46% of the mean size) in rev-vdW-DF2, 0.50 (55%) in r²SCAN+rVV10, 0.35 (39%) in optB88-vdW and 0.16 (18%) in RPBE. On average rev-vdW-DF2 put the 7 from the gas 0.56 eV (77%) too low, the 5 splittings on the surface 0.29 eV (31%) too low and the 3 recombinations 0.28 eV (22%) too high. In rev-vdW-DF2, 29 differences between them of over 0.2 eV (0.87 on average) were 58% off, and 86% had the right sign. So rev-vdW-DF2 missed our pass mark (0.2 eV and 25%, with differences under 50% off and 85% right in sign). RPBE met it. Trends between faces are barely tested. No measured case had a halogen, a precursor or a large ligand, or was on Mo or a silicide.", "In all 26 whole reactions that were checked against tabulated enthalpies (of metal halides, carbonyls and RuO₄), all four methods put the way from the gaseous precursor to the film too far uphill, by a mean 1.6 to 1.9 eV a molecule (47% to 57% of the mean size). Their spread doesn't show this error, and how it's shared among the steps is unknown.", "A random 162 steps were searched again on PET-MAD alone, about three times as hard and from another seed. In rev-vdW-DF2 its top was over 0.1 eV lower (about 14% of a typical barrier) in 24, and that much higher in 11. Only 10 of the lower ones were converged saddles that lead to the products, and those were at most 0.5 eV lower.", "As a test of the program alone, VASP made r²SCAN+rVV10 single points on the same structures for 1099 steps of smaller fragments without spin. Its barriers differed from our DFT code's by a mean 0.004 eV (0.6% of their mean size), and by at most 0.03."], "outcome": "The top is a saddle that was converged on DFT's forces, with a negative curvature along its mode. DFT relaxations from its two sides gave the structures before and after it. Those could stop at 0.05 eV/Å, so either may be a shelf and no true minimum.", "top_above_the_reactants_eV": {"rev-vdW-DF2": 0.73, "r²SCAN+rVV10": 0.83, "optB88-vdW": 0.69, "RPBE": 0.82, "range": "0.14 eV, 18% of their mean size (0.14 eV without RPBE)"}, "reaction_energy_eV": {"rev-vdW-DF2": -0.13, "r²SCAN+rVV10": 0.01, "optB88-vdW": -0.2, "RPBE": -0.19, "range": "0.21 eV, 158% of their mean size (0.21 eV without RPBE)", "signs": "too near zero to tell"}, "rates": {"about": "By transition-state theory, at kT/h over the highest in free energy of the top and the two sides, with no tunnelling, diffusion or count of equivalent paths. Where two fragments meet, a constant is per site, and is to be multiplied by both coverages. The adsorbate's atoms vibrate harmonically on a rigid slab, with imaginary modes and those under 50 cm⁻¹ raised to that, which understates the entropy of what is loosely bound.", "°C": [200, 300, 400], "forward": {"rev-vdW-DF2_zero_point_change_to_the_top_eV": -0.01, "rev-vdW-DF2_prefactor_over_the_top_at_300_°C_per_s": "5.3e+12", "log10_rate_constant_per_s": {"rev-vdW-DF2": [5.0, 6.4, 7.4], "r²SCAN+rVV10": [3.9, 5.5, 6.6], "optB88-vdW": [5.5, 6.8, 7.7], "RPBE": [4.1, 5.6, 6.7], "range": [1.6, 1.3, 1.1], "range_without_RPBE": [1.6, 1.3, 1.1]}}, "backward": {"rev-vdW-DF2_zero_point_change_to_the_top_eV": -0.01, "rev-vdW-DF2_prefactor_over_the_top_at_300_°C_per_s": "6.4e+12", "log10_rate_constant_per_s": {"rev-vdW-DF2": [3.7, 5.3, 6.4], "r²SCAN+rVV10": [4.1, 5.6, 6.7], "optB88-vdW": [3.4, 5.1, 6.2], "RPBE": [2.1, 4.0, 5.3], "range": [2.0, 1.6, 1.4], "range_without_RPBE": [0.7, 0.5, 0.5]}}}, "in_rev-vdW-DF2": {"apart": {"AlH2*": "Al to 4 Al; H to 1 Al (×2)", "NiCl2*": "Ni to 4 Al; Cl to 1 Al (×2)", "AlH2Cl*": "Al to 2 Al; Cl to 1 Al; H to 1 Al", "NiCl*": "Ni to 4 Al; Cl to 1 Al"}, "along_the_path": {"before": {"eV_against_the_top_on_the_structures_mesh": -0.34, "parting_Ni4–Cl5_Å": 2.38, "forming_Al1–Cl5_Å": 4.46, "bonded": "Al to 4 Al; H to 1 Al; Ni to 4 Al; Cl to 1 Al (×2)"}, "top": {"eV_against_the_top_on_the_structures_mesh": 0.0, "parting_Ni4–Cl5_Å": 2.63, "forming_Al1–Cl5_Å": 3.13, "bonded": "Al to 2 Al; H to 1 Al; Ni to 4 Al; Cl to 1 Al (×2)"}, "after": {"eV_against_the_top_on_the_structures_mesh": -0.2, "parting_Ni4–Cl5_Å": 3.02, "forming_Al1–Cl5_Å": 2.35, "bonded": "Al to 2 Al; H to 1 Al; Ni to 4 Al; Cl to 1 Al (×2)"}}, "at_the_top": {"bonds_to_the_slab_Å": {"Al1–Al(s)": [2.54, 2.72], "H2–Al(s)": [1.72], "Ni4–Al(s)": [2.35, 2.39, 2.4, 2.4], "Cl5–Al(s)": [2.31], "Cl6–Al(s)": [2.41]}, "own_bonds_Å": {"Al1–H2": 1.73, "Al1–H3": 1.59, "Ni4–Cl5": 2.63, "Ni4–Cl6": 2.26}, "bader_charge_e": -3.46, "bader_charges_e": {"Al1": 0.92, "H2": -0.86, "H3": -0.68, "Ni4": -1.35, "Cl5": -0.78, "Cl6": -0.7}, "work_function_eV": {"clean": 3.87, "with_it": 4.54}, "largest_move_of_a_slab_atom_Å": 0.3, "wavenumbers_cm-1": "109i 56 70 89 126 151 158 162 196 224 255 286 338 428 561 1218 1444 1848", "structure_Å": "Al1 0.00 0.00 2.27; H2 0.30 -1.62 1.73; H3 0.57 0.01 3.76; Ni4 -3.59 -3.99 1.48; Cl5 -2.60 -1.73 2.39; Cl6 -2.06 -5.29 2.51; Al(s) -0.57 1.19 0.10; Al(s) 0.30 -1.49 0.01; Al(s) -5.23 -3.01 0.05; Al(s) -1.89 -5.01 0.12; Al(s) -2.60 -2.27 0.13; Al(s) -4.56 -5.58 0.04"}}, "run_times": ["a search for a fragment's poses with the learned potential PET-MAD (93 atoms): 106 s on 16 vCPUs (Intel Xeon).", "a search for a step's saddles with the learned potential PET-MAD (96 atoms): 1,576 s on 16 vCPUs (AMD EPYC).", "rev-vdW-DF2 search for a saddle and its ends in our DFT code, with the learned potential PET-MAD choosing the steps, 2 runs (96 atoms): 307 to 1,368 s each on 16 vCPUs (AMD EPYC, Intel Xeon).", "rev-vdW-DF2 relaxation of a slab in our DFT code (90 atoms): 31 s on 16 vCPUs (AMD EPYC).", "rev-vdW-DF2 single point on a slab in our DFT code, with a search for lower electronic states, 3 runs (90 to 96 atoms): 43 to 650 s each on 16 vCPUs (AMD EPYC, Intel Xeon).", "r²SCAN+rVV10 single point on a slab in our DFT code, with a search for lower electronic states, 2 runs (90 to 96 atoms): 135 to 179 s each on 16 vCPUs (AMD EPYC).", "optB88-vdW single point on a slab in our DFT code, with a search for lower electronic states, 2 runs (90 to 96 atoms): 32 to 100 s each on 16 vCPUs (AMD EPYC, Intel Xeon).", "RPBE single point on a slab in our DFT code, with a search for lower electronic states, 2 runs (90 to 96 atoms): 42 to 71 s each on 16 vCPUs (AMD EPYC).", "searches for saddles and their ends with a learned potential, and not DFT (96 atoms): 12 s on one shared H100.", "rev-vdW-DF2 force constants of an adsorbate by finite differences in our DFT code (96 atoms): 893 s on 16 vCPUs (Intel Xeon)."]}